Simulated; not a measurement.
{"formula": "Sr2MgSb2", "space_group": "Cmc2_1", "property": "piezoelectric response", "method": {"name": "r²SCAN+rVV10, from the Berry phases and stresses of strained cells, the Born charges and the vibrations at Γ, at 0 K, with the response to a field in r²SCAN", "program": "dft", "known_error": "In our tests of r²SCAN on three crystals like wurtzite, d₃₃ was 2 to 20% from the measured one, and a soft crystal's coefficients, or those whose electrons' and atoms' parts largely cancel, can be much further off."}, "notes": ["The coefficients are the independent ones of one domain, in Voigt's notation, with x along a and y in the plane of a and b. e is for a held strain, and d for a free crystal. Both change sign in the inverted crystal.", "The values leave out spin–orbit coupling.", "The remaining notes are on the crystal's structure and ground state.", "Without spin–orbit coupling, a narrow gap in r²SCAN+rVV10 of a compound of Sb, Te, Hg or Tl can be too wide as well as too narrow.", "With spin–orbit coupling a gap in r²SCAN+rVV10 is usually too narrow, so it needn't be nearer the real one than the gap without."], "structure": {"cell": {"a": 4.766, "b": 17.834, "c": 7.938}, "sites": [["Sr", "4a", 0, 0.0293, 0], ["Sr", "4a", 0, 0.2027, 0.3264], ["Mg", "4a", 0, 0.4051, 0.1545], ["Sb", "4a", 0, 0.1713, 0.7423], ["Sb", "4a", 0, 0.4364, 0.7891]], "relaxed_in": "r²SCAN+rVV10", "starting_structure": "a calculated one, made by putting other elements into a structure from the Materials Project or the Crystallography Open Database and relaxing it with the learned potential PET-OMat"}, "values": {"largest_longitudinal_e_C_per_m2": 0.56, "largest_longitudinal_d_pC_per_N": 26.1, "largest_shear_d_pC_per_N": 34.6, "size_of_hydrostatic_d_pC_per_N": 8.2, "largest_longitudinal_g_mV_m_per_N": 177, "largest_thickness_coupling_k2_percent": 6.1, "largest_shear_thickness_coupling_k2_percent": 10.8, "largest_clamped_film_e31f_C_per_m2": 0.76, "largest_harvesting_figure_GPa": 4.2, "e_C_per_m2": {"e15": -0.01, "e24": -0.21, "e31": 0.06, "e32": -0.4, "e33": 0.56}, "d_pC_per_N": {"d15": -0.5, "d24": -11.7, "d31": -2.2, "d32": -15.7, "d33": 26.1}, "elastic_constants_GPa": {"C11": 82.1, "C12": 26.5, "C13": 25.2, "C22": 61.4, "C23": 23.8, "C33": 37.9, "C44": 18.2, "C55": 29.7, "C66": 32.0}}, "ground_state": {"method": "r²SCAN+rVV10", "program": "dft", "energy_above_hull_meV_per_atom": 0, "magnetic_order": "none"}, "notes_on_the_results": {"notes": ["The longitudinal e is largest in size along c, at +0.56 C/m². Of that, +0.11 comes from the electrons with the atoms held, and +0.45 from the atoms' shifts, to which the vibration at 79 cm⁻¹ (83% Sr and 14% Sb, by kinetic energy) gives +0.38.", "A plate's most nearly longitudinal thickness vibration has a coupling k² of up to 6.1%, with the plate's normal along c. Along it, the static permittivity with the cell held is 14.3, and the stiffness against stretching is 38 GPa. A shear thickness vibration's k² is up to 10.8%, with the normal along (x, y, z) = (0.00, 0.50, 0.86). Its motion is along (x, y, z) = (0.00, 0.75, −0.66), with an e of 0.44 C/m² in size and a stiffness at zero field of 12.7 GPa. The static permittivity along that normal is 14.3.", "In a film that its substrate holds in the plane, the transverse coefficient e₃₁,f, which is the charge on its faces for a stretch in the plane, is up to 0.76 C/m² in size, with the film's normal along c. With that normal, e₃₁,f is −0.76 C/m² for a stretch along (x, y, z) = (0.00, 1.00, 0.00), against −0.31 for one across that. Of the −0.76, −0.05 comes from the electrons with the atoms held, and −0.71 from the atoms' shifts. The harvesting figure e₃₁,f²/ε is up to 4.2 GPa, with the normal along c, where the film's relative permittivity is 15.3.", "In size, the largest longitudinal d is 26.1 pC/N, along c. The largest voltage coefficient g of a plate with electrodes on its faces, which is d over the free crystal's permittivity, both along its normal, is 177 mV m/N, along c. The largest shear coefficient of any cut is 34.6 pC/N in size, with the field along (x, y, z) = (0.00, 0.54, 0.84), and the shear in a plane that contains the field. The hydrostatic coefficient, which is the polarisation that an equal pressure on all sides gives, is 8.2 pC/N in size. For a field along the polar axis, in whichever sense gives the larger result, the least of the three principal strain coefficients is −15.7 pC/N."]}, "run_times": {"this_property": ["r²SCAN+rVV10 finite-difference Γ-point phonons with their ground state (10 atoms, 80 k-points): 1.8 min on 16 vCPUs (AMD EPYC).", "r²SCAN DFPT permittivity and Born charges with their ground state (10 atoms, 80 k-points, 270-point k-mesh for the density and further k-points of its own for the field's response): 58 s on 16 vCPUs (AMD EPYC).", "r²SCAN+rVV10 single point with Berry-phase polarisation, 7 runs (10 atoms, 245 k-points): 16 to 20 s each on 16 vCPUs, summing to 2.1 min.", "Together these used 77 vCPU-minutes."]}}